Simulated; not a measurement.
{"formula": "Ba5V3O12Cl", "space_group": "P6_3/m", "property": "relaxed structure and formation energy", "method": {"name": "r²SCAN", "program": "dft", "known_error": "On oxides and halides in our tests, it missed measured formation enthalpies by 0.07 eV per atom and volumes by 1% on average. Its competing phases and elements may have used any of our builds. Put on one zero, their energies agreed within 0.13 meV per atom in nine of ten, but about one magnetic run in fifty ended in another state."}, "notes": ["A learned potential took the relaxation's first steps, and DFT finished it. No distortion of lower symmetry was looked for, except any that an order of spins or orbitals brings, so the crystal may be unstable against one.", "The hull is built from a list of measured and predicted phases of these elements, in the same method. Most of those were relaxed by a learned potential and then loosely by DFT, which in a few left the potential's cell as it was.", "In our tests the cohesive energies of 22 transition metals missed by 0.4 eV per atom on average, and a compound carries its elements' errors in proportion.", "A label such as Ba1 counts that element's sites, in the structure's order.", "The formation energy is relative to bcc Ba, bcc V, O₂ molecules and Cl₂ molecules.", "Our list of phases has no other structure of this formula, so none was compared.", "In our tests on thirteen oxides of pentavalent V, the gap in r²SCAN was from 13% narrower than the measured one to 30% wider, and more often wider."], "structure": {"cell": {"a": 10.58, "c": 7.756}, "sites": [["Ba", "4f", "1/3", "2/3", 0.0013], ["Ba", "6h", 0.0101, 0.257, 0.25], ["V", "6h", 0.4058, 0.3706, 0.25], ["O", "6h", 0.1518, 0.6722, 0.25], ["O", "6h", 0.5306, 0.1239, 0.25], ["O", "12i", 0.0964, 0.3558, 0.5742], ["Cl", "2b", 0, 0, 0]], "relaxed_in": "r²SCAN", "before_relaxation": {"source": "a measured one from the Crystallography Open Database", "space_group": "P6_3/m", "cell": {"a": 10.557, "c": 7.758}, "sites": [["Ba", "4f", "1/3", "2/3", 0.0008], ["Ba", "6h", 0.0111, 0.2569, 0.25], ["V", "6h", 0.4051, 0.3711, 0.25], ["O", "6h", 0.1535, 0.6726, 0.25], ["O", "6h", 0.5303, 0.1237, 0.25], ["O", "12i", 0.0944, 0.3541, 0.575], ["Cl", "2b", 0, 0, 0]]}}, "values": {"formation_energy_eV_per_atom": -3.147, "energy_above_hull_meV_per_atom": 0, "cohesive_energy_eV_per_atom": 5.98, "band_gap_eV": 4.4, "gap_is_direct": false, "least_direct_gap_eV": 4.41, "density_g_per_cm3": 4.71, "volume_Å3_per_atom": 17.9, "magnetic_order": "none", "dimensions_of_bonding": 3, "is_polar": false, "nearest_neighbours_Å": {"V–O": 1.7, "Ba–O": 2.6, "Ba–Cl": 3.3}, "neighbours": {"Ba1": "9 O (3 at 2.74, 3 at 2.76 and 3 at 3.03 Å)", "Ba2": "6 O at 2.60 to 2.99 Å and 2 Cl at 3.30 Å", "V": "4 O (2 at 1.70 and 2 at 1.72 Å) [VO₄ tetrahedron, angles 106 to 113°]", "O1, O2 and O3": "1 V at 1.70 to 1.72 Å and 3 Ba at 2.60 to 3.03 Å", "Cl": "6 Ba at 3.30 Å"}, "shortest_distances_of_other_pairs_Å": {"Ba–V": 3.5, "Ba–Ba": 3.86}, "lowest_mixture_of_other_formulas": [{"formula": "Ba3V2O8", "space_group": "R-3m", "share_of_atoms": 0.619, "formation_energy_eV_per_atom": -3.145, "structure_is_from": "the Materials Project"}, {"formula": "Ba2VO4Cl", "space_group": "Pbcm", "share_of_atoms": 0.381, "formation_energy_eV_per_atom": -3.125, "structure_is_by_analogy": true}], "energy_above_that_mixture_meV_per_atom": -10}, "measured": ["Measured at 298 K: a = 10.557 Å and c = 7.758 Å (Roh and Hong, Acta Crystallographica E, 2005; COD 2206572). The relaxed volume is 0.4% larger. In the measured cell, the relaxed fractional coordinates put every atom within 0.03 Å of its measured place.", "Measured: volume 17.83 Å³/atom (298 K, diffraction)."], "notes_on_the_results": {"notes": ["Through its 9 O, Ba1 shares faces with 2 Ba, edges with 6 Ba and 3 V, and corners with 3 V. Through its 6 O and 2 Cl, Ba2 shares edges with 10 Ba and 1 V, and corners with 2 Ba and 4 V. Through its 4 O, V shares edges with 3 Ba, and corners with 6 Ba.", "The relaxed crystal is itself among the listed phases, one from the Materials Project, and the Materials Project or the COD lists a sample in its space group.", "No moments survive from a start with parallel spins.", "The band gap is indirect, from Γ to a point near k = (0.5, 0, 0.41). The least direct gap lies at Γ. Here k is in the reciprocal axes of the conventional cell."]}, "run_times": {"relaxation_and_ground_state": ["The learned potential PET-OMat, first guess at the structure, which DFT may not use (42 atoms): 11 s on 4 vCPUs (AMD EPYC).", "r²SCAN single point, 2 runs (42 atoms): 11 s (80 k-points) and 14 s (3×3×3 k-mesh, spin-polarised) on 16 vCPUs (AMD EPYC).", "r²SCAN relaxation (42 atoms, 3×3×3 k-mesh, 7 steps): 20 s on 16 vCPUs (AMD EPYC).", "r²SCAN single point with band energies, 3 runs (42 atoms, 3×3×3 k-mesh): from 12 s (bands at 16 k-points) to 20 s (bands at 29 k-points) on 16 vCPUs (AMD EPYC), summing to 47 s.", "Together these used 25 vCPU-minutes."]}}